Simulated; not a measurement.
{"formula": "BaIn2Se4", "space_group": "Fddd", "property": "point defect", "of": {"defect": "Se vacancy", "site": ["Se", "32h", 0.0014, 0.2504, 0.6633]}, "method": {"name": "HSE06 supercell at one k-point, with the atoms held where r²SCAN+rVV10 left them after a search in PBEsol, and corrected for its size", "program": "VASP 6.6.1, with our DFT code for the band gap and the permittivities, and pydefect 0.10.1 for the correction", "known_error": "Seven anion vacancies' levels were 0.5 eV from measured ones on average."}, "notes": ["Charges from +2 to −2 were calculated, in a supercell of 56 atoms whose images lie 13.2 Å apart. There, at one mean-value k-point, away from Γ, VASP relaxed 16 defect structures with PBEsol, and then, with r²SCAN+rVV10, the best at each charge that the defect held. A relaxation stops, often at its first step in the second functional, once it is predicted to gain under 4 meV more in the first or 8 meV in the second, and that gain is counted. One that runs out of steps may have up to 50 meV left. The size correction (after Kumagai and Oba) uses a static permittivity of 8.0 to 10.6 by axis. Of three sites it is on the one that is lowest at a charge of +2, by 0.26 and 0.49 eV in PBEsol. Its other charges were started only there, and on another site its levels may differ. Of the four sites that Se has, only three were calculated.", "Only the nearest neighbours are listed, so longer bonds may be left out.", "The remaining notes are on the crystal's structure and ground state.", "The gap in r²SCAN+rVV10 is typically 20 to 30% too narrow, by our tests."], "caution": "Some of these results are doubtful; see the notes after them.", "structure": {"origin_choice": 2, "cell": {"a": 13.639, "b": 22.529, "c": 22.768}, "sites": [["Ba", "8a", 0.125, 0.125, 0.125], ["Ba", "8b", 0.125, 0.125, 0.625], ["Ba", "16g", 0.125, 0.125, 0.3726], ["In", "32h", 0.0868, 0.3043, 0.2498], ["In", "32h", 0.1245, 0.2613, 0.7507], ["Se", "32h", 0.001, 0.25, 0.3372], ["Se", "32h", 0.0014, 0.2504, 0.6633], ["Se", "32h", 0.0043, 0.0927, 0.2488], ["Se", "32h", 0.0166, 0.0853, 0.7512]], "relaxed_in": "r²SCAN+rVV10", "starting_structure": "a calculated one from the Materials Project"}, "values": {"host_band_gap_eV": 2.67, "stable_charges": [2, 0, -1], "further_charges_may_be_stable": true, "transition_levels": [{"charges": "+2/0", "above_valence_band_eV": 1.31, "below_conduction_band_eV": 1.36}, {"charges": "0/-1", "above_valence_band_eV": 2.49, "below_conduction_band_eV": 0.18}]}, "ground_state": {"method": "r²SCAN+rVV10", "program": "our DFT code", "energy_above_hull_meV_per_atom": 0, "magnetic_order": "none"}, "notes_on_the_results": {"notes": ["VASP then ran HSE06 on five of the defect's structures and on the perfect cell, with the atoms held. Those are the states that were stable in r²SCAN or might become so, and the hybrid hasn't tested any other charge. The valence-band top is the perfect cell's highest level, moved by r²SCAN's step from its k-point to the true top, and the gap of 2.7 eV is HSE06's by our DFT code.", "As the Fermi level rises through the gap, the defect's charge seems to go from +2 to 0, then −1. (+2/0) lies 1.31 eV above the valence-band top and 1.36 eV below the conduction-band bottom. It takes more than one electron at once (negative U), and there the charge +1 lies 0.35 eV higher. (0/−1) lies 2.49 eV above the valence-band top and 0.18 eV below the conduction-band bottom.", "Counting from the valence-band top, the study from r²SCAN+rVV10's energies, in the same gap, has (+2/0) at 1.14 eV; (0/−1) at 2.32 eV; (−1/−2) at 2.59 eV.", "At a charge of +2, one In atom nearby moves 1.1 Å away from the site, and then has 4 Se at 2.48 to 2.91 Å, while one other In atom moves 1.1 Å away from the site. At a charge of 0, its 2 nearest In (at first 2.62 Å away) move about 0.25 Å inwards. At a charge of −1, with one unpaired electron and 55% of the atoms' spin on two In, its 2 nearest In (at first 2.62 Å away) move about 0.45 Å inwards.", "The study in r²SCAN has these doubts, which the hybrid hasn't tested. A separate search, for the crystal's doping limits, found this defect lower, with a formation energy at the valence-band top of 3.41 eV at a charge of −1 and 5.95 eV at −2, though perhaps on another site. So a stable charge or a level may be missing or wrong here.", "HSE06 often makes so wide a gap too narrow, by a few tenths of an eV or, in the widest, by over 2 eV, so levels may lie further from one edge or both than is given, and one just inside the true gap may be missed."]}, "run_times": {"this_property": ["Our DFT code, r²SCAN single point, 2 runs (56 atoms): 13 s (9 k-points) and 30 s (3×3×3 k-mesh) on 16 vCPUs (AMD EPYC).", "Our DFT code, r²SCAN single point with band energies, 3 runs (56 atoms): from 22 s (9 k-points, bands at 4 k-points) to 35 s (3×3×3 k-mesh, bands at 4 k-points) on 16 vCPUs (AMD EPYC), summing to 90 s.", "Our DFT code, HSE06 single point (56 atoms, 3 k-points): 6.6 min on 32 vCPUs (AMD EPYC).", "Our DFT code, r²SCAN DFPT Γ-point phonons, permittivity and Born charges with their ground state (56 atoms, 2×2×2 k-mesh, further k-points of its own for the field's response): 9.4 min on 16 vCPUs (AMD EPYC).", "pydefect, finite-size charge corrections, 20 runs: 1 to 2 s each on 4 vCPUs, summing to 37 s.", "Its runs, timed or not, include those on the perfect crystal, and the semilocal search for the defect's structures."]}}